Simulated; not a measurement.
{"formula": "GaAl3P4", "space_group": "P-43m", "property": "point defect", "of": {"defect": "P on Al's site"}, "method": {"name": "r²SCAN supercell at one k-point, searched from several starting structures in PBEsol, corrected for its size, and set against HSE06's band edges, with the energies of the states that are stable or nearly so from a larger supercell of 96 atoms", "program": "VASP 6.6.1, with our DFT code for the band edges and the permittivity, and pydefect 0.10.1 for the correction", "known_error": "This sort of defect wasn't checked systematically, but donors' levels deeper than 0.1 eV were 0.4 eV from measured ones on average, and anion vacancies' 0.6 eV; formation energies were 0.5 eV off for Schottky and Frenkel pairs, nearly all in halides, and a like calculation of neutral oxygen vacancies was 0.8 eV off; those tests had no larger supercell."}, "notes": ["The remaining notes are on the crystal's structure and ground state.", "The gap in r²SCAN is typically 20 to 30% too narrow, by our tests."], "caution": "Some of these results are doubtful; see the notes after them.", "values": {"host_band_gap_eV": 2.31, "stable_charges": [2, 1, 0, -1], "transition_levels": [{"charges": "+2/+1", "above_valence_band_eV": 1.26, "below_conduction_band_eV": 1.06}, {"charges": "+1/0", "above_valence_band_eV": 1.59, "below_conduction_band_eV": 0.73}, {"charges": "0/-1", "above_valence_band_eV": 2.22, "below_conduction_band_eV": 0.1}], "formation_energy_with_fermi_level_at_valence_band_top_eV": {"+2": -0.76, "+1": 0.5, "0": 2.09, "-1": 4.31, "-2": 6.97}, "formation_energy_with_fermi_level_in_mid_gap_eV": 1.56, "growth_for_these_energies": {"favours_the_defect": "most", "chemical_potentials_from_elements_at_0_K_eV": {"P": 0.0, "Al": -1.49}, "in_equilibrium_with": ["elemental P", "solid GaP from the Materials Project"]}, "opposite_growth": {"chemical_potentials_from_elements_at_0_K_eV": {"P": -1.05, "Al": -0.44}, "in_equilibrium_with": ["elemental Ga", "solid AlP from the Materials Project"], "adds_to_formation_energy_eV": 2.1}, "unpaired_electrons": {"+2": 0, "+1": 1, "0": 0, "-1": 1}, "capture_of_a_carrier": {"charge_before": 1, "captures": "hole", "zero_phonon_line_eV": 1.26, "relaxation_energy_eV": 0.24, "mean_phonon_energy_meV": 41, "huang_rhys_factor": 5.8, "classical_barrier_to_nonradiative_capture_eV": 1.1, "emission_peak_if_radiative_eV": 1.02, "emission_width_at_300_K_eV": 0.28}}, "structure": {"cell": {"a": 5.474}, "sites": [["Ga", "1a", 0, 0, 0], ["Al", "3c", 0, 0.5, 0.5], ["P", "4e", 0.2502, 0.2502, 0.2502]], "relaxed_in": "r²SCAN", "starting_structure": "an ordered model of a disordered alloy, made by putting other elements into a structure from the Materials Project or the Crystallography Open Database and relaxing it with the learned potential PET-OMat"}, "ground_state": {"method": "r²SCAN", "program": "our DFT code", "energy_above_hull_meV_per_atom": 3, "magnetic_order": "none"}, "notes_on_the_results": {"notes": ["Charges from +2 to −2 were calculated, in a supercell of 48 atoms whose images lie 9.5 Å apart. There, at one mean-value k-point, away from Γ, VASP relaxed 18 defect structures with PBEsol, and then, with r²SCAN, the best at each charge that the defect held. A relaxation stops, often at its first step in the second functional, once it is predicted to gain under 4 meV more in the first or 8 meV in the second, and that gain is counted. One that runs out of steps may have up to 50 meV left. The size correction (after Kumagai and Oba) uses a static permittivity of 10.0.", "Aligned by the mean electrostatic potential, HSE06's valence-band top lies 0.30 eV below r²SCAN's, and its conduction-band bottom 0.07 eV above r²SCAN's, whose gap is 1.94 eV with the supercell's settings. Unless it is said below, a deep level stays put while those edges move, so its depth changes by that edge's shift.", "With r²SCAN, VASP also relaxed the states that are stable or nearly so in a larger supercell, of 96 atoms whose images lie 13.4 Å apart, and corrected them likewise. That changed their energies by +0.05 eV at +2, 0.00 eV at +1, −0.01 eV at 0 and 0.00 eV at −1. The results include those changes, while the structures, the relaxation that follows a capture and any other state's energy are the first cell's. Counting from the valence-band top, the first cell alone gave (+2/+1) at 1.31 eV; (+1/0) at 1.60 eV; (0/−1) at 2.21 eV.", "At a charge of +2, it has 4 P at 2.25 Å, where Al had 4 P at 2.37 Å. At a charge of +1, with one unpaired electron and 81% of the atoms' spin on five P, it has 4 P at 2.32 Å, where Al had 4 P at 2.37 Å. At a charge of 0, it has 3 P at 2.23 Å, where Al had 4 P at 2.37 Å, and lies 1.2 Å off the site. At a charge of −1, with one unpaired electron and 71% of the atoms' spin on three P, it has 3 P at 2.27 to 2.33 Å, where Al had 4 P at 2.37 Å, and lies 1.0 Å off the site.", "These energies put the crystal 3 meV per atom above its competing phases of other formulas, which is within the functional's error, so it is taken as level with them, which narrows the chemical potentials' range or fixes them.", "At a charge of +1 the defect can capture a hole from the valence-band top, which frees 1.26 eV. The atoms then move, by 1.0 amu^½ Å in mass-weighted distance, and give 0.24 eV to phonons, so the emission peaks at 1.02 eV. Of that relaxation, 0.07 eV is the correction for the cell's size, mostly for the ions' polarisation beyond it. The motion and its forces are only those within the cell. By the forces that set off that motion, the phonons' mean energy is 41 meV, and so the Huang–Rhys factor is 5.8. That makes the band 0.23 eV wide at half its height in the cold, and 0.28 eV at 300 K. The two states' parabolas cross 1.1 eV up, which is the classical barrier to capture without light. Any error in HSE06's gap passes into these energies. Stiff modes rule the phonons' mean energy, so the Huang–Rhys factor is a lower bound. In our tests in GaN, this method's emission peaks were 0.15 to 0.9 eV too low.", "With the Fermi level less than 0.38 eV above the valence-band top its energy is below zero, so it would form until it had pushed the Fermi level back.", "The level (0/−1) lies so near the conduction-band bottom that the charge −1 may not be stable. Only the nearest neighbours are listed, so longer bonds may be left out."]}, "run_times": {"this_property": ["Our DFT code, r²SCAN single point (8 atoms, 54 k-points): 3 s on 4 vCPUs (AMD EPYC 9R45).", "Our DFT code, HSE06 single point with band energies (8 atoms, 54 k-points, bands at 1 k-point): 11 s on 16 vCPUs (AMD EPYC).", "Our DFT code, r²SCAN single point with band energies (8 atoms, 108 k-points, bands at 4 k-points): 4 s on 4 vCPUs (AMD EPYC).", "Our DFT code, r²SCAN DFPT Γ-point phonons, permittivity and Born charges with their ground state (8 atoms, 5×5×5 k-mesh, 5×5×5 k-mesh for the density and further k-points of its own for the field's response): 39 s on 4 vCPUs (Intel Xeon 6975P-C).", "pydefect, finite-size charge corrections, 22 runs: 2 to 3 s each on 4 vCPUs, summing to 45 s.", "Its runs, timed or not, include those on the perfect crystal, and any on an element, but not those behind its hull of competing phases."]}}